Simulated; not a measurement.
{"formula": "Rb2TiTeSe2", "space_group": "C2/m", "property": "Bader charges", "method": {"name": "r²SCAN+rVV10, with Bader's analysis of the density", "program": "our DFT code", "known_error": "In our tests on over 100 crystals, our DFT code's and VASP's mean charges of an element differed by 0.01 e in the median, and by about 0.3 e at most, in perchlorates, where our DFT code's match a calculation with all the electrons."}, "notes": ["A Bader charge is not an oxidation state: in a salt it's usually smaller, and in an alloy it also counts how the atoms share the space.", "Our own script averages the atoms' charges, and gives any maximum of the density on a bond between two like atoms of a non-metal or metalloid to those atoms.", "The values leave out spin–orbit coupling.", "The remaining notes are on the crystal's structure and ground state.", "Without spin–orbit coupling, a narrow gap in r²SCAN+rVV10 of a compound of Sb, Te, Hg or Tl can be too wide as well as too narrow."], "values": {"mean_charges_e": {"Rb": 0.81, "Ti": 1.62, "Te": -1.04, "Se": -1.1}, "mean_basin_volumes_Å3": {"Rb": 30.4, "Ti": 11.6, "Te": 56.5, "Se": 45.0}}, "structure": {"cell": {"a": 14.178, "b": 7.263, "c": 10.28, "beta": 124.23}, "sites": [["Rb", "4i", 0.0775, 0, 0.3614], ["Rb", "4i", 0.2953, 0, 0.1649], ["Ti", "4i", 0.3831, 0, 0.8234], ["Te", "4i", 0.3866, 0, 0.5776], ["Se", "4g", 0, 0.2477, 0], ["Se", "4i", 0.2003, 0, 0.7699]], "relaxed_in": "r²SCAN+rVV10", "starting_structure": "a calculated one from the Open Quantum Materials Database"}, "ground_state": {"method": "r²SCAN+rVV10", "program": "our DFT code", "energy_above_hull_meV_per_atom": 45, "magnetic_order": "none"}, "notes_on_the_results": {"notes": ["The remaining notes are on the crystal's structure and ground state.", "The crystal's relaxation began in space group P-1 with 12 atoms in the primitive cell, and ended within 0.03 Å of the higher symmetry of space group C2/m.", "The crystal lies 45 meV per atom above another structure of this formula, one built by analogy with a form of Rb₂TiTeS₂, in space group Cmcm."]}, "run_times": {"this_property": ["Our DFT code, r²SCAN+rVV10 single point with Bader charges (12 atoms, 100 k-points): 26 s on 16 vCPUs (Intel Xeon)."]}}